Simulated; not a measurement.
{"formula": "MnTiF6", "space_group": "R-3", "property": "band gap and magnetic moments under pressure", "method": {"name": "r²SCAN+U (U = 1.7 eV on Mn and 1.4 eV on Ti), from cells of slightly less and more volume with the shape and atoms relaxed, at 0 K", "program": "dft", "known_error": "In our tests of r²SCAN on nine mostly stiff crystals without moments, the gap's dE/d ln V was on average 1.0 eV from the measured one and its dE/dP 7 meV per GPa, though a soft crystal's error per GPa can be many times that, and those tests say nothing of a magnet's slopes."}, "notes": ["The remaining notes are on the crystal's structure and ground state.", "In our tests on five chlorides and bromides, the gap in r²SCAN with a U was up to 1.5 eV too narrow. We have tested no fluoride, whose gap may be several eV too narrow.", "r²SCAN+U can choose the wrong magnetic order, or give one to a crystal that really has none."], "caution": "Some of these results are doubtful; see the notes after them.", "structure": {"cell": {"a": 5.291, "c": 13.864}, "sites": [["Mn", "3a", 0, 0, 0], ["Ti", "3b", 0, 0, 0.5], ["F", "18f", 0.0209, 0.4083, 0.245]], "relaxed_in": "r²SCAN+U (U = 1.7 eV on Mn and 1.4 eV on Ti)", "starting_structure": "a calculated one, made by putting other elements into a structure from the Materials Project or the Crystallography Open Database and relaxing it with the learned potential PET-OMat"}, "values": {"gap_slope_with_pressure_meV_per_GPa": -94.5, "gap_slope_with_log_volume_eV": 0.94, "least_direct_gap_slope_with_log_volume_eV": 0.92, "log_moment_slope_with_log_volume": 0.01, "hydrostatic_bulk_modulus_GPa": 9.9}, "ground_state": {"method": "r²SCAN+U", "program": "dft", "energy_above_hull_meV_per_atom": 0, "band_gap_eV": 2.78, "magnetic_order": "antiferromagnetic"}, "notes_on_the_results": {"notes": ["With 2% less and more volume (steps of 0.02 in ln V), and the shape and atoms relaxed, in the same magnetic order, the pressure changes by +0.22 and −0.17 GPa, which is a bulk modulus of 9.9 GPa. Each 1% of volume changes a by 0.55% and c by −0.10%.", "The r²SCAN+U gap changes by −20 meV when squeezed and by +17 meV when stretched, so dE/d ln V is 0.94 eV and dE/dP is −94.5 meV per GPa.", "The gap stays direct, so the least direct gap has nearly the same slope.", "The integral of the spin density's size, which is 0.62 μB per atom, changes by −0.02% when squeezed and by +0.01% when stretched, so d ln m/d ln V is 0.01.", "A slope of under 1 eV in the volume is within the method's error, so even its sign is unsure."]}, "run_times": {"this_property": ["r²SCAN+U relaxation in a fixed cell, 5 runs (16 atoms, 196 k-points, spin-polarised): from 11 s (1 step) to 21 s (4 steps) on 16 vCPUs (AMD EPYC), summing to 84 s.", "r²SCAN+U single point with band energies, 3 runs (16 atoms, 196 k-points, bands at 28 k-points, spin-polarised): 12 to 16 s each on 16 vCPUs (AMD EPYC), summing to 42 s.", "Together these used 34 vCPU-minutes."]}}